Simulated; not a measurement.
{"formula": "Ba5Ca", "space_group": "C2/m", "property": "plasma frequency and Fermi velocity", "method": {"name": "r²SCAN", "program": "The DFT code and BoltzTraP2 26.3.1", "known_error": "In our tests on 28 metals, its plasma frequencies missed the measured ones by 13% in the median and were mostly too high, most of all in the magnets Fe and FeSn, at 1.7 and 2.6 times the measured."}, "notes": ["BoltzTraP2 interpolated the bands from 3245 irreducible k-points. The sums over the Fermi surface are at 300 K, without spin–orbit coupling. The plasma frequency is Drude's, unscreened. All electrons are taken to have one mean free path λ, which isn't calculated. Correlations that make electrons heavier are left out.", "These are the figures of the magnetic order that is given, and can change much with that order."], "caution": "The crystal's structure or ground state is in some doubt; see the notes after the results.", "structure": {"cell": {"a": 15.937, "b": 5.013, "c": 10.084, "beta": 109.38}, "sites": [["Ba", "2a", 0, 0, 0], ["Ba", "4i", 0.3348, 0, 0.1828], ["Ba", "4i", 0.3434, 0, 0.6541], ["Ca", "2c", 0, 0, 0.5]], "relaxed_in": "r²SCAN", "starting_structure": "a calculated one from the Alexandria database"}, "values": {"plasma_frequency_eV": 1.64, "rms_fermi_velocity_1e5_m_per_s": 3.15, "resistivity_times_mean_free_path_1e-16_ohm_m2": 62.1, "lowest_plasma_frequency_eV": 1.31, "highest_plasma_frequency_eV": 1.85, "resistivity_times_mean_free_path_along_best_axis_1e-16_ohm_m2": 48.4, "resistivity_times_mean_free_path_along_worst_axis_1e-16_ohm_m2": 93.3}, "ground_state": {"method": "r²SCAN", "program": "dft", "energy_above_hull_meV_per_atom": 0, "magnetic_order": "ferrimagnetic", "kind_of_order_is_decided_in_this_method": false}, "notes_on_the_results": {"notes": ["The plasma frequency is 1.85 eV at 20° from [101], 1.71 along b and 1.31 at 7° from [10−1], with a root mean square of 1.64.", "The resistivity times λ is 48.4 × 10⁻¹⁶ Ω m² at 22° from [101], 59.1 along b and 93.3 at 4° from [10−1], with a harmonic mean of 62.1.", "The mean plasma frequency is 1.30 eV for the majority spin and 1.00 eV for the minority spin, which add in squares. In these sums the two spins have 0.44 and 0.22 states per eV and atom, with root-mean-square velocities of 3.05 and 3.35 × 10⁵ m/s. With one relaxation time, the current's spin polarisation is 25%, in favour of the majority spin.", "The remaining notes are on the crystal's structure and ground state.", "The magnetic order is undecided, since a rougher run with opposed spins, which are slight within the atomic spheres, ended near or below parallel spins and wasn't followed up. DFT often gives a metal weak moments that the real one lacks, so this one's may not be real."]}, "run_times": {"this_property": ["r²SCAN single point with band energies, 11 runs (6 atoms, 240 k-points, spin-polarised): from 44 s (bands at 64 k-points) to 1.8 min (bands at 1,081 k-points) on 16 vCPUs (AMD EPYC), summing to 12 min.", "BoltzTraP2, band interpolation and Boltzmann transport, 4 runs (6 atoms, 14 bands): from 3 s (64 irreducible k-points) to 7 s (1,171 irreducible k-points) on 4 vCPUs (AMD EPYC), summing to 18 s.", "BoltzTraP2, band interpolation and Boltzmann transport (6 atoms, 14 bands, 3,245 irreducible k-points): 28 s on 32 vCPUs (Intel Xeon).", "Together these used 3.5 vCPU-hours."]}}